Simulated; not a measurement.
{"formula": "LiVO(PO4)", "space_group": "P-1", "property": "band gap and magnetic moments under pressure", "method": {"name": "r²SCAN+U (U = 1 eV on V), from cells of slightly less and more volume with the shape and atoms relaxed, at 0 K", "program": "dft", "known_error": "In our tests of r²SCAN on nine mostly stiff crystals without moments, the gap's dE/d ln V was on average 1.0 eV from the measured one and its dE/dP 7 meV per GPa, though a soft crystal's error per GPa can be many times that, and those tests say nothing of a magnet's slopes."}, "notes": ["The remaining notes are on the crystal's structure and ground state.", "r²SCAN+U can choose the wrong magnetic order, or give one to a crystal that really has none.", "A U can give moments to a compound with one d electron that really has none, as it does the metal SrVO₃, and VO₂, whose ions really pair."], "caution": "The crystal's structure or ground state is in some doubt; see the notes after the results.", "values": {"gap_slope_with_pressure_meV_per_GPa": -17.6, "gap_slope_with_log_volume_eV": 1.54, "least_direct_gap_slope_with_log_volume_eV": 1.53, "log_moment_slope_with_log_volume": 0.28, "hydrostatic_bulk_modulus_GPa": 87.2}, "structure": {"cell": {"a": 6.833, "b": 7.123, "c": 7.823, "alpha": 90.01, "beta": 88.63, "gamma": 62.93}, "sites": [["Li", "2i", 0.1904, 0.3191, 0.4298], ["Li", "2i", 0.2943, 0.7898, 0.0721], ["V", "2i", 0.2508, 0.5292, 0.7661], ["V", "2i", 0.2553, 0.0256, 0.7368], ["P", "2i", 0.2322, 0.7418, 0.4079], ["P", "2i", 0.2701, 0.2526, 0.0933], ["O", "2i", 0.0544, 0.4126, 0.1793], ["O", "2i", 0.0706, 0.85, 0.2633], ["O", "2i", 0.1454, 0.6167, 0.5241], ["O", "2i", 0.2437, 0.0811, 0.9913], ["O", "2i", 0.2268, 0.7589, 0.8326], ["O", "2i", 0.2676, 0.2415, 0.674], ["O", "2i", 0.2674, 0.9032, 0.5131], ["O", "2i", 0.3672, 0.3642, 0.9745], ["O", "2i", 0.423, 0.157, 0.2452], ["O", "2i", 0.4435, 0.5903, 0.3133]], "relaxed_in": "r²SCAN+U (U = 1 eV on V)", "starting_structure": "a calculated one from the Materials Project"}, "ground_state": {"method": "r²SCAN+U", "program": "dft", "energy_above_hull_meV_per_atom": 11, "band_gap_eV": 1.62, "magnetic_order": "antiferromagnetic"}, "notes_on_the_results": {"notes": ["With 2% less and more volume (steps of 0.02 in ln V), and the shape and atoms relaxed, in the same magnetic order, the pressure changes by +1.86 and −1.63 GPa, which is a bulk modulus of 87.2 GPa. Each 1% of volume changes a by 0.46%, b by 0.48% and c by 0.16%, and the angles too.", "The r²SCAN+U gap changes by −30 meV when squeezed and by +32 meV when stretched, so dE/d ln V is 1.54 eV and dE/dP is −17.6 meV per GPa.", "The least direct gap changes by −30 meV when squeezed and by +31 meV when stretched, so its dE/d ln V is 1.53 eV and its dE/dP is −17.5 meV per GPa.", "The integral of the spin density's size, which is 0.16 μB per atom, changes by −0.56% when squeezed and by +0.55% when stretched, so d ln m/d ln V is 0.28.", "The remaining notes are on the crystal's structure and ground state.", "The crystal lies 11 meV per atom above another structure of this formula, one from the Materials Project in space group Pnma."]}, "run_times": {"this_property": ["r²SCAN+U relaxation in a fixed cell, 11 runs (32 atoms, 120 k-points, spin-polarised): from 2.5 min (4 steps) to 4.9 min (7 steps) on 16 vCPUs (AMD EPYC), summing to 38 min.", "r²SCAN+U single point with band energies, 3 runs (32 atoms, 120 k-points, bands at 78 k-points, spin-polarised): 86 to 89 s each on 16 vCPUs (AMD EPYC), summing to 4.4 min.", "Together these used 11 vCPU-hours."]}}